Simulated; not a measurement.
{"formula": "SiTe3", "space_group": "Pnma", "property": "electric field gradients and quadrupole couplings", "method": {"name": "r²SCAN+rVV10", "program": "dft", "known_error": "In our tests on 74 crystals, 83 quadrupole couplings of various elements lay typically 10% from the measured ones, and within 25% four times in five, though small ones can be far off."}, "notes": ["The gradients are for atoms at rest. Vzz is the tensor's principal value of largest size. A site's number counts its element's sites in the structure's order.", "Spin–orbit coupling is left out, which can move the gradients at and beside Te. In our tests it moved some heavy elements' by next to nothing, and Bi's in Bi₂Se₃ by over half."], "caution": "The crystal's structure or ground state is in some doubt; see the notes after the results.", "structure": {"cell": {"a": 6.456, "b": 11.274, "c": 7.327}, "sites": [["Si", "4c", 0.0143, 0.25, 0.0864], ["Te", "4c", 0.1206, 0.25, 0.4176], ["Te", "8d", 0.1395, 0.0719, 0.9069]], "relaxed_in": "r²SCAN+rVV10", "starting_structure": "a calculated one from the Alexandria database"}, "values": {"sites": {"Si": {"Vzz_1e21_V_per_m2": 0.58, "asymmetry": 0.31, "Vzz_axis": "at 57° to its shortest bond (to Te)"}, "Te1": {"Vzz_1e21_V_per_m2": -59.5, "asymmetry": 0.51}, "Te2": {"Vzz_1e21_V_per_m2": -75.7, "asymmetry": 0.56}}}, "ground_state": {"method": "r²SCAN+rVV10", "program": "dft", "energy_above_hull_meV_per_atom": 73, "magnetic_order": "none"}, "notes_on_the_results": {"notes": ["By Löwdin's projections, Si's p orbital along the axis of Vzz holds 0.85 electrons, and the two across it 0.85 each on average. These counts move charge from anions to cations, so they compare only between sites with like neighbours, and to about 0.03 electron. In our tests an imbalance of under 0.2 electron followed the gradient poorly.", "The remaining notes are on the crystal's structure and ground state.", "The ground state's bands, in r²SCAN+rVV10, touch or overlap only slightly, and that functional can close a real gap."]}, "run_times": {"this_property": ["r²SCAN+rVV10 single point with electric field gradients (16 atoms, 90 k-points): 10 s on 16 vCPUs (AMD EPYC).", "r²SCAN+rVV10 single point (16 atoms, 90 k-points): 17 s on 16 vCPUs (AMD EPYC).", "Together these used 7.2 vCPU-minutes."]}}